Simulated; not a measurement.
{"series": "Responses to fields and strains: HfO2 with 1 X on cation sites and 1 anion vacancy, in a cell of 32 formula units, as a (001) film at -2% strain", "what_changes": "the element X", "about": "These values are gathered from the members' own records, and the series may have further members that aren't given here. A pair of members is compared in the methods that have both. The methods disagree on it if two put it in opposite orders, each by more than any stated margin, and it's otherwise too close to tell if one is within that margin. Signs are counted likewise. A percentage is null where the mean size is within the margin. Agreement between methods doesn't show that they're right.", "quantities": [{"quantity": "the polar phase's static permittivity normal to the film", "methods_and_checks": ["DFT, for one domain at 0 K, from structures that the learned potential PET-MAD proposed. Each functional has its own relaxations. Against measurements, the static permittivity of stress-free cells in r²SCAN+rVV10 had errors of −31 to +145% (8 values) in HfO2 and its alloys and −11 to +27% (6 values) in ZrO2 and its alloys."], "members": [{"member": "Sr", "r²SCAN+rVV10": 21.2, "r²SCAN": 21.6, "PBEsol": 22.1, "LDA": 21.1}, {"member": "Mg", "r²SCAN+rVV10": 21.0, "r²SCAN": 21.4, "PBEsol": 21.9, "LDA": 20.9}, {"member": "Ca", "r²SCAN+rVV10": 21.0, "r²SCAN": 21.4, "PBEsol": 21.9, "LDA": 21.0}, {"member": "Ba", "r²SCAN+rVV10": 21.5, "r²SCAN": 21.9, "PBEsol": 22.4, "LDA": 21.4}, {"member": "Be", "r²SCAN+rVV10": 21.1, "r²SCAN": 21.7, "PBEsol": 22.6, "LDA": 21.9}], "agreement": {"margin": 0.2, "all methods": {"on_each_member's_sign": {"agree": 5, "disagree": 0}, "on_each_pair's_order": {"agree": 3, "disagree": 1, "too_close_to_tell": 6}}, "r²SCAN against r²SCAN+rVV10": {"on_each_member's_sign": {"agree": 5, "disagree": 0}, "on_each_pair's_order": {"agree": 3, "disagree": 0, "too_close_to_tell": 7}, "mean_difference": 0.44, "mean_absolute_difference_as_percent_of_the_mean_size": 2.1, "mean_absolute_difference_in_changes_between_members_as_percent_of_their_mean_size": 33.3}, "PBEsol against r²SCAN+rVV10": {"on_each_member's_sign": {"agree": 5, "disagree": 0}, "on_each_pair's_order": {"agree": 3, "disagree": 0, "too_close_to_tell": 7}, "mean_difference": 1.02, "mean_absolute_difference_as_percent_of_the_mean_size": 4.8, "mean_absolute_difference_in_changes_between_members_as_percent_of_their_mean_size": 100.0}, "LDA against r²SCAN+rVV10": {"on_each_member's_sign": {"agree": 5, "disagree": 0}, "on_each_pair's_order": {"agree": 3, "disagree": 1, "too_close_to_tell": 6}, "mean_difference": 0.1, "mean_absolute_difference_as_percent_of_the_mean_size": 1.0, "mean_absolute_difference_in_changes_between_members_as_percent_of_their_mean_size": 158.3}}}, {"quantity": "the polar phase's e33, in C/m²", "methods_and_checks": ["DFT, for one domain at 0 K, from structures that the learned potential PET-MAD proposed. Each functional has its own relaxations. Signs are for an axis along the polarisation, as counted from the fluorite structure. This quantity wasn't checked against measurements in HfO2 or ZrO2."], "members": [{"member": "Sr", "r²SCAN+rVV10": -0.89, "r²SCAN": -0.69, "PBEsol": -0.8, "LDA": -1.01}, {"member": "Mg", "r²SCAN+rVV10": -0.64, "r²SCAN": -0.49, "PBEsol": -0.59, "LDA": -0.76}, {"member": "Ca", "r²SCAN+rVV10": -0.76, "r²SCAN": -0.58, "PBEsol": -0.68, "LDA": -0.86}, {"member": "Ba", "r²SCAN+rVV10": -0.89, "r²SCAN": -0.7, "PBEsol": -0.83, "LDA": -1.06}, {"member": "Be", "r²SCAN": -0.94, "PBEsol": -1.1, "LDA": -1.36}]}, {"quantity": "the polar phase's d33 with its plane clamped, in pm/V", "methods_and_checks": ["DFT, for one domain at 0 K, from structures that the learned potential PET-MAD proposed. Each functional has its own relaxations. Signs are for an axis along the polarisation, as counted from the fluorite structure. This quantity wasn't checked against measurements in HfO2 or ZrO2."], "members": [{"member": "Sr", "r²SCAN+rVV10": -2.14, "r²SCAN": -1.67, "PBEsol": -2.01, "LDA": -2.44}, {"member": "Mg", "r²SCAN+rVV10": -1.47, "r²SCAN": -1.12, "PBEsol": -1.4, "LDA": -1.73}, {"member": "Ca", "r²SCAN+rVV10": -1.78, "r²SCAN": -1.35, "PBEsol": -1.64, "LDA": -2.0}, {"member": "Ba", "r²SCAN+rVV10": -2.19, "r²SCAN": -1.72, "PBEsol": -2.14}, {"member": "Be", "r²SCAN": -2.3, "PBEsol": -2.84, "LDA": -3.44}]}, {"quantity": "the tetragonal phase's static permittivity normal to the film, with its fourfold axis in the film's plane", "methods_and_checks": ["DFT, for one domain at 0 K, from structures that the learned potential PET-MAD proposed. Each functional has its own relaxations. Against measurements, the static permittivity of stress-free cells in r²SCAN+rVV10 had errors of −31 to +145% (8 values) in HfO2 and its alloys and −11 to +27% (6 values) in ZrO2 and its alloys."], "members": [{"member": "Sr", "note": "In every method the tetragonal cell has distorted with the cell's own period, and only 29 to 52% of the Hf and Zr that could have eight bonds keep them. That can halve its permittivity. The tetragonal phase's ions don't respond linearly to fields of ±1 MV/cm in r²SCAN+rVV10, so its linear values may hold only for much smaller ones.", "r²SCAN+rVV10": 40.0, "r²SCAN": 34.8, "PBEsol": 41.0, "LDA": 41.7}, {"member": "Ca", "r²SCAN+rVV10": 68.4, "r²SCAN": 88.8, "PBEsol": 74.7, "LDA": 56.0}, {"member": "Ba", "note": "In every method the tetragonal cell has distorted with the cell's own period, and only 55% of the Hf and Zr that could have eight bonds keep them. That can halve its permittivity.", "r²SCAN+rVV10": 27.0, "r²SCAN": 28.4, "PBEsol": 29.3, "LDA": 27.4}, {"member": "Be", "note": "In every method the tetragonal cell has distorted with the cell's own period, and only 59 to 66% of the Hf and Zr that could have eight bonds keep them. That can halve its permittivity.", "r²SCAN+rVV10": 36.8, "r²SCAN": 38.0, "PBEsol": 38.0, "LDA": 38.3}], "agreement": {"margin": 0.6, "all methods": {"on_each_member's_sign": {"agree": 4, "disagree": 0}, "on_each_pair's_order": {"agree": 5, "disagree": 1}}, "r²SCAN against r²SCAN+rVV10": {"on_each_member's_sign": {"agree": 4, "disagree": 0}, "on_each_pair's_order": {"agree": 5, "disagree": 1}, "mean_difference": 4.45, "mean_absolute_difference_as_percent_of_the_mean_size": 16.4, "mean_absolute_difference_in_changes_between_members_as_percent_of_their_mean_size": 60.4}, "PBEsol against r²SCAN+rVV10": {"on_each_member's_sign": {"agree": 4, "disagree": 0}, "on_each_pair's_order": {"agree": 6, "disagree": 0}, "mean_difference": 2.7, "mean_absolute_difference_as_percent_of_the_mean_size": 6.3, "mean_absolute_difference_in_changes_between_members_as_percent_of_their_mean_size": 13.3}, "LDA against r²SCAN+rVV10": {"on_each_member's_sign": {"agree": 4, "disagree": 0}, "on_each_pair's_order": {"agree": 6, "disagree": 0}, "mean_difference": -2.2, "mean_absolute_difference_as_percent_of_the_mean_size": 9.3, "mean_absolute_difference_in_changes_between_members_as_percent_of_their_mean_size": 34.1}}}, {"quantity": "the monoclinic phase's static permittivity normal to the film, with its long axis (when stress-free) along the film's normal and its twofold axis in the film's plane", "methods_and_checks": ["DFT, for one domain at 0 K, from structures that the learned potential PET-MAD proposed. Each functional has its own relaxations. Against measurements, the static permittivity of stress-free cells in r²SCAN+rVV10 had errors of −31 to +145% (8 values) in HfO2 and its alloys and −11 to +27% (6 values) in ZrO2 and its alloys."], "members": [{"member": "Sr", "r²SCAN+rVV10": 14.6, "r²SCAN": 14.9, "PBEsol": 15.2, "LDA": 14.5}, {"member": "Mg", "r²SCAN+rVV10": 14.2, "r²SCAN": 14.5, "PBEsol": 14.8, "LDA": 14.2}, {"member": "Ca", "r²SCAN+rVV10": 14.3, "r²SCAN": 14.6, "PBEsol": 14.9, "LDA": 14.2}, {"member": "Ba", "r²SCAN+rVV10": 14.9, "r²SCAN": 15.2, "PBEsol": 15.5, "LDA": 14.8}, {"member": "Be", "r²SCAN+rVV10": 14.3, "r²SCAN": 14.5, "PBEsol": 14.8, "LDA": 14.2}], "agreement": {"margin": 0.2, "all methods": {"on_each_member's_sign": {"agree": 5, "disagree": 0}, "on_each_pair's_order": {"agree": 7, "disagree": 0, "too_close_to_tell": 3}}, "r²SCAN against r²SCAN+rVV10": {"on_each_member's_sign": {"agree": 5, "disagree": 0}, "on_each_pair's_order": {"agree": 7, "disagree": 0, "too_close_to_tell": 3}, "mean_difference": 0.28, "mean_absolute_difference_as_percent_of_the_mean_size": 1.9, "mean_absolute_difference_in_changes_between_members_as_percent_of_their_mean_size": 11.8}, "PBEsol against r²SCAN+rVV10": {"on_each_member's_sign": {"agree": 5, "disagree": 0}, "on_each_pair's_order": {"agree": 7, "disagree": 0, "too_close_to_tell": 3}, "mean_difference": 0.58, "mean_absolute_difference_as_percent_of_the_mean_size": 4.0, "mean_absolute_difference_in_changes_between_members_as_percent_of_their_mean_size": 11.8}, "LDA against r²SCAN+rVV10": {"on_each_member's_sign": {"agree": 5, "disagree": 0}, "on_each_pair's_order": {"agree": 7, "disagree": 0, "too_close_to_tell": 3}, "mean_difference": -0.08, "mean_absolute_difference_as_percent_of_the_mean_size": 0.6, "mean_absolute_difference_in_changes_between_members_as_percent_of_their_mean_size": 11.8}}}]}